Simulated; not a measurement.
{"formula": "FrHCl2", "space_group": "Immm", "property": "band gap", "method": {"name": "HSE06, without phonons or spin–orbit coupling, but for the values that name the coupling", "program": "dft"}, "notes": ["The change that spin–orbit coupling makes to the gap is from HSE06 made self-consistent with it.", "Coordinates of k are in the reciprocal axes of the conventional cell.", "The remaining notes are on the crystal's structure and ground state.", "Nearly all the compounds of Fr from which the hull is built are copies of like elements' compounds, so a missing competing phase is likelier than usual."], "values": {"band_gap_eV": 6.33, "gap_type": "direct", "valence_top_at": "Γ", "conduction_bottom_at": "Γ", "least_direct_gap_eV": 6.33, "band_gap_with_spin_orbit_eV": 6.32, "least_direct_gap_with_spin_orbit_eV": 6.32}, "structure": {"cell": {"a": 6.035, "b": 6.609, "c": 6.938}, "sites": [["Fr", "2a", 0, 0, 0], ["H", "2d", 0.5, 0, 0.5], ["Cl", "4j", 0.5, 0, 0.2761]], "relaxed_in": "r²SCAN+rVV10", "starting_structure": "a guess, made by putting other elements into another crystal's structure, with its cell estimated from like compounds, by learned potentials and a fit to DFT's volumes"}, "ground_state": {"method": "r²SCAN+rVV10", "program": "dft", "energy_above_hull_meV_per_atom": 21, "band_gap_eV": 5.64, "band_gap_with_spin_orbit_eV": 5.62, "magnetic_order": "none"}, "notes_on_the_results": {"notes": ["The valence bands are as high at the zone-boundary point k = (0, 0, 1), to within 0.01 eV."], "on_the_method": {"known_error": "In our tests on 19 halides to which it gave over 6 eV, HSE06 was 2 eV narrower than the measured gap on average."}}, "run_times": {"this_property": ["HSE06 single point with band energies, 2 runs (4 atoms): 6 s (3×3×3 k-mesh, bands at 2 k-points) and 8 s (45 k-points, bands at 8 k-points) on 16 vCPUs (Intel Xeon).", "HSE06+SOC single point with band energies (4 atoms, 3×3×3 k-mesh, bands at 2 k-points): 2.6 min on 16 vCPUs (Intel Xeon).", "Together these used 46 vCPU-minutes."]}}